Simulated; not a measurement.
{"formula": "Ba2CuTeO6", "space_group": "C2/m", "property": "relaxed structure and ground state", "method": {"name": "rev-vdW-DF2", "program": "VASP 6.6.1", "in_general": "The crystal is relaxed with density functional theory in VASP, a plane-wave PAW code, using rev-vdW-DF2, a nonlocal van der Waals functional, with spin. DFT starts from a learned potential's guess (PET-MAD or PET-OMat) where that lies near the starting structure, and from the starting structure too where the guess goes far. A few collinear magnetic orders are tried wherever a moment survives, and the relaxation keeps the starting symmetry unless such an order lowers it. All this is at 0 K, for perfectly ordered crystals, without zero-point energy, spin–orbit coupling or a Hubbard U. VASP gives the energies, forces and stresses, and our own optimiser moves the atoms and the cell, with the stress corrected for the finite cutoff."}, "values": {"volume_Å3_per_atom": 14.41, "density_g_per_cm3": 6.48, "formation_energy_eV_per_atom": -1.937, "band_gap_eV": 0.63, "least_direct_gap_eV": 0.7, "magnetic_order": "antiferromagnetic", "net_spin_moment_μB_per_formula_unit": 0.0, "largest_atomic_spin_moment_μB": 0.52}, "structure": {"cell": {"a": 10.338, "b": 5.722, "c": 10.206, "beta": 107.36}, "sites": [["Ba", "4i", 0.1303, 0, 0.3832], ["Ba", "4i", 0.286, 0, 0.8531], ["Cu", "4i", 0.4048, 0, 0.2142], ["Te", "2a", 0, 0, 0], ["Te", "2d", 0, 0.5, 0.5], ["O", "4i", 0.1718, 0, 0.1433], ["O", "4i", 0.3606, 0, 0.5932], ["O", "8j", 0.0746, 0.2445, 0.9056], ["O", "8j", 0.1009, 0.2686, 0.6335]], "relaxed_in": "rev-vdW-DF2", "starting_structure": "a calculated one from the Open Quantum Materials Database", "before_relaxation": {"space_group": "C2/m", "cell": {"a": 10.242, "b": 5.714, "c": 10.159, "beta": 108.12}, "sites": [["Ba", "4i", 0.1287, 0, 0.3735], ["Ba", "4i", 0.2848, 0, 0.8555], ["Cu", "4i", 0.4066, 0, 0.2169], ["Te", "2a", 0, 0, 0], ["Te", "2d", 0, 0.5, 0.5], ["O", "4i", 0.1859, 0, 0.1251], ["O", "4i", 0.3626, 0, 0.5949], ["O", "8j", 0.0502, 0.2431, 0.8876], ["O", "8j", 0.1046, 0.2678, 0.6326]]}}, "notes_on_the_results": {"notes": ["Relaxed Ba₂CuTeO₆: space group C2/m, 20 atoms in the primitive cell, 14.41 Å³ per atom, 6.48 g/cm³", "Neighbours: Ba1 has 10 O at 2.61 to 3.13 Å [2 more O at 3.38 Å]. Ba2 has 11 O at 2.78 to 3.22 Å [1 more O at 3.50 Å]. Cu has 6 O (5 at 1.96 to 2.30 and 1 at 2.63 Å) [CuO₆ octahedron, uneven bonds, angles 70 to 103°]. Te1 and Te2 have 6 O at 1.93 to 1.98 Å [TeO₆ octahedron, angles 85 to 95°]. O1 has 1 Te at 1.93 Å, 1 Cu at 2.30 Å (Te–O–Cu 151°) and 3 Ba (1 at 2.61 and 2 at 2.89 Å). O2 has 1 Te at 1.95 Å, 1 Cu at 2.63 Å and 4 Ba (1 at 2.69, 2 at 2.87 and 1 at 2.98 Å). O3 has 1 Cu at 1.96 Å, 1 Te at 1.98 Å (Cu–O–Te 164°) and 3 Ba (1 at 2.78, 1 at 2.86 and 1 at 3.22 Å). O4 has 1 Te at 1.96 Å, 1 Cu at 2.06 Å (Te–O–Cu 88°) and 4 Ba at 2.80 to 3.13 Å. The shortest Cu–Te distance is 2.79 Å, Ba–Cu 3.43 Å and Ba–Ba 4.00 Å.", "DFT ends in this structure both from the starting structure and from a learned potential's guess.", "Formation energy: −1.937 eV per atom, from bcc Ba (space group Im-3m), fcc Cu (space group Fm-3m), trigonal Te (space group P3_121) and O₂ molecules.", "Magnetism: antiferromagnetic, with no net moment. Spins are opposed in all of the Cu–Cu pairs at 5.30 Å and in half at 5.40 Å. The spins form (110) layers 0.9 to 4.0 Å apart, two up and two down. The moments within atomic spheres, whose radii are about 0.4 of each atom's shortest bond and so grow with it, are Cu ±0.52, O3 ±0.04, O4 ±0.09 μB.", "This is the lowest state found from 13 collinear starts. On the structure relaxed from parallel spins, rougher runs with fewer k-points give the states these energies in meV per Cu, by the share of Cu–Cu pairs that are opposed: this order (all at 5.31 Å, half at 5.39 Å and all at 5.56 Å), −29; none at 5.31 Å, half at 5.39 Å and all at 5.56 Å, −20; all at 5.31 Å, half at 5.39 Å and none at 5.56 Å, −19.2; none at 5.31 Å, half at 5.39 Å and none at 5.56 Å, −15.0; parallel, 0. With each relaxed and with the full k-points, this state lies 30 meV per Cu below parallel spins. The list leaves out further states, from −12.5 up.", "Band gap (rev-vdW-DF2): 0.63 eV, indirect. The least direct gap is 0.70 eV. That is in the zone of the magnetic cell, which is twice as large as the crystal's primitive cell and folds its bands."]}, "run_times": {"this_calculation": ["VASP, rev-vdW-DF2 single point, 20 runs: from 57 s (20 atoms, 32 k-points, light settings) to 20 min (40 atoms, 40 k-points, spin-polarised) on 32 vCPUs (AMD EPYC), summing to 92 min.", "The learned potential PET-OMat, finite-difference Hessian to precondition DFT's relaxation, 4 runs: from 12 s (20 atoms) to 15 s (40 atoms) on 4 vCPUs, summing to 55 s.", "VASP, rev-vdW-DF2 relaxation, 4 runs (spin-polarised): from 12 min (20 atoms, 32 k-points, 8 steps) to 16 min (40 atoms, 16 k-points, 3 steps) on 32 vCPUs (AMD EPYC), summing to 56 min.", "VASP, rev-vdW-DF2 single point with band energies (40 atoms, 40 k-points, bands at 221 k-points, spin-polarised): 87 min on 32 vCPUs (AMD EPYC).", "Together these used 125 vCPU-hours."]}}